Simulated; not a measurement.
{"formula": "CaMg2Zn", "space_group": "Cmcm", "property": "optical response and colour of a metal", "method": {"name": "r²SCAN", "program": "dft", "known_error": "In our tests on 21 metals, its reflectance near 633 nm missed the measured one by 4 percentage points in the median, but by 19 to 28 in copper, TiN and AuAl₂, and in an earlier test by 38 in VN."}, "notes": ["The spectrum is that of independent particles, without local fields or spin–orbit coupling. The free electrons' damping isn't calculated, but taken as 0.1 eV. The transitions between bands are smeared by 0.1 eV, and their lifetimes, which would smooth peaks and dips, are left out.", "A reflectance is a flat surface's at normal incidence, and the colour is that of its mirror reflection in daylight. They and ε are means over polarisations. The film is free-standing and has that mean ε, and the sunlight is AM1.5G. The sphere is far smaller than the wavelength, and a value for a range is a mean over photon energy.", "The lowest plasmon is taken as the first energy at which ε₁ rises through zero with an ε₂ under 2, or under 5 if that zero is sharp. The strongest peak of energy loss can lie far higher. Over 8 eV ε₁ often grazes zero, so the plasmon can be many eV wide, and another zero could have counted. Its energy hasn't been tested against measurement."], "values": {"unscreened_plasma_energy_of_free_electrons_eV": 5.04, "least_unscreened_plasma_energy_over_polarisations_eV": 4.14, "polarisation_of_plasmon_and_onset": "along a", "lowest_plasmon_eV": 10.63, "interband_onset_eV": null, "reflectance_percent": {"450 nm": 64, "550 nm": 69, "633 nm": 75, "650 nm": 76}, "permittivity_at_633_nm": {"ε1": -13, "ε2": 9.6}, "interband_ε2": {"0.5 eV": 76, "0.75 eV": 66, "1 eV": 43, "1.25 eV": 26, "1.5 eV": 14, "2 eV": 9.0, "3 eV": 6.7, "5 eV": 2.7}, "plasmonic_quality_−ε1/ε2_at_633_nm": 1.4, "colour_CIELAB": {"L*": 87, "a*": 2, "b*": 4, "C*": 4}, "sunlight_absorbed_by_an_opaque_piece_percent": 24, "daylight_through_a_10_nm_film_percent": 36, "width_of_hyperbolic_range_eV": 0.0, "absorption_of_a_small_sphere_in_water_um2_per_um3": {"400 to 700 nm": 23, "700 to 1350 nm": 3.0}, "mean_interband_ε2_from_800_to_2500_nm": 43}, "structure": {"cell": {"a": 3.679, "b": 22.108, "c": 4.803}, "sites": [["Ca", "4c", 0, 0.1124, 0.25], ["Mg", "4c", 0, 0.4627, 0.25], ["Mg", "4c", 0, 0.7423, 0.25], ["Zn", "4c", 0, 0.3379, 0.25]], "relaxed_in": "r²SCAN", "starting_structure": "a calculated one from the Alexandria database"}, "ground_state": {"method": "r²SCAN", "program": "dft", "energy_above_hull_meV_per_atom": 64, "magnetic_order": "none"}, "notes_on_the_results": {"notes": ["The free electrons' plasma energy is 5.04 eV (5.6 along a, 4.1 along b and 5.3 along c). The plasmon is given for light polarised along a, where the crystal conducts best. With the transitions between bands, the lowest plasmon lies at 10.63 eV, where that polarisation's ε₁ rises through zero and ε₂, with the free electrons' part, is 0.25.", "For light polarised along a, the ε₂ of the transitions between bands is already over 1 at 0.3 eV, the lowest energy that is looked at, so no onset is given. A clear window, in which it stays under 1 just above the plasmon, is looked for only where the plasmon lies under 5 eV.", "At 633 nm, depending on the polarisation, it reflects 78% along a, 70% along b and 77% along c, a contrast of 8 points.", "The absorption of a small sphere of it in water has no strong, clear peak between 0.5 and 5 eV, but rises to 195 μm² per μm³ by 5 eV. The sphere's plasmon needs ε₁ near −3.5 and a small ε₂.", "The remaining notes are on the crystal's structure and ground state.", "The crystal lies 64 meV per atom above another structure of this formula, one from OQMD in space group Cmcm too but with its atoms arranged differently."]}, "run_times": {"this_property": ["r²SCAN single point with independent-particle optics (8 atoms, 405 k-points, 110 bands, k·p interpolation between the k-points): 2.6 min on 4 vCPUs (Intel Xeon)."]}}